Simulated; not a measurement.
{"formula": "Cu2ZnSiTeS3", "space_group": "Cm", "property": "Bader charges", "method": {"name": "r²SCAN, with Bader's analysis of the density", "program": "our DFT code", "known_error": "In our tests on over 100 crystals, our DFT code's and VASP's mean charges of an element differed by 0.01 e in the median, and by about 0.3 e at most, in perchlorates, where our DFT code's match a calculation with all the electrons."}, "notes": ["A Bader charge is not an oxidation state: in a salt it's usually smaller, and in an alloy it also counts how the atoms share the space.", "Our own script averages the atoms' charges, and gives any maximum of the density on a bond between two like atoms of a non-metal or metalloid to those atoms.", "The values leave out spin–orbit coupling.", "The remaining notes are on the crystal's structure and ground state.", "r²SCAN puts Cu's and Ag's filled d levels too high, so such a compound's gap is typically 0.6 to 1.1 eV too narrow, and can close."], "structure": {"cell": {"a": 7.723, "b": 7.565, "c": 6.612, "beta": 124.77}, "sites": [["Cu", "4b", 0, 0.2187, 0], ["Zn", "2a", 0.4912, 0, 0.46], ["Si", "2a", 0.9632, 0, 0.4617], ["Te", "2a", 0.3554, 0, 0.7403], ["S", "2a", 0.8618, 0, 0.7052], ["S", "4b", 0.3581, 0.2681, 0.2246]], "relaxed_in": "r²SCAN", "starting_structure": "a calculated one from the Open Quantum Materials Database"}, "values": {"mean_charges_e": {"Cu": 0.46, "Zn": 0.87, "Si": 2.17, "Te": -0.51, "S": -1.15}, "mean_basin_volumes_Å3": {"Cu": 14.2, "Zn": 14.0, "Si": 8.6, "Te": 33.2, "S": 24.8}}, "ground_state": {"method": "r²SCAN", "program": "our DFT code", "energy_above_hull_meV_per_atom": 50, "magnetic_order": "none"}, "run_times": {"this_property": ["Our DFT code, r²SCAN single point with Bader charges (8 atoms, 245 k-points): 28 s on 4 vCPUs (AMD EPYC)."]}}